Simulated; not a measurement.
{"formula": "CsLiAs", "space_group": "C2/m", "property": "relaxed structure and formation energy", "method": {"name": "r²SCAN+rVV10", "program": "dft"}, "notes": ["A learned potential took the relaxation's first steps, and DFT finished it. No distortion of lower symmetry was looked for, except any that an order of spins or orbitals brings, so the crystal may be unstable against one.", "The hull is built from a list of measured and predicted phases of these elements, in the same method. Most of those were relaxed by a learned potential and then loosely by DFT, which in a few left the potential's cell as it was.", "The formation energy is relative to bcc Cs, bcc Li and grey As.", "Our list of phases has no other structure of this formula, so none was compared."], "caution": "Some of these results are doubtful; see the notes after them.", "structure": {"cell": {"a": 6.01, "b": 7.533, "c": 7.729, "beta": 98.67}, "sites": [["Cs", "4i", 0.2242, 0, 0.3469], ["Li", "4g", 0, 0.2067, 0], ["As", "4i", 0.324, 0, 0.8808]], "relaxed_in": "r²SCAN+rVV10", "before_relaxation": {"source": "a calculated one from the Alexandria database", "space_group": "C2/m", "cell": {"a": 6.028, "b": 7.669, "c": 8.235, "beta": 97.99}, "sites": [["Cs", "4i", 0.2213, 0, 0.3291], ["Li", "4g", 0, 0.2081, 0], ["As", "4i", 0.3242, 0, 0.887]]}}, "values": {"formation_energy_eV_per_atom": -0.637, "energy_above_hull_meV_per_atom": 59, "cohesive_energy_eV_per_atom": 2.46, "band_gap_eV": 0.94, "gap_is_direct": false, "least_direct_gap_eV": 1.45, "density_g_per_cm3": 4.12, "volume_Å3_per_atom": 28.83, "magnetic_order": "none", "dimensions_of_bonding": 3, "is_polar": false, "nearest_neighbours_Å": {"Li–As": 2.56, "Cs–Li": 3.22}, "neighbours": {"Cs": "2 Li at 3.22 Å, 6 As at 3.45 to 4.15 Å and 2 Cs at 3.77 and 3.85 Å [2 more Li at 4.02 Å]", "Li": "4 As (2 at 2.56 and 2 at 2.76 Å), 3 Li (2 at 3.07 and 1 at 3.11 Å) and 2 Cs at 3.22 Å", "As": "4 Li (2 at 2.56 and 2 at 2.76 Å), 1 As at 2.59 Å and 6 Cs at 3.45 to 4.15 Å"}, "lowest_mixture_of_other_formulas": [{"formula": "Cs5As4", "space_group": "C2/m", "share_of_atoms": 0.429, "formation_energy_eV_per_atom": -0.624, "structure_is_by_analogy": true}, {"formula": "CsLi2As", "space_group": "Pmmn", "share_of_atoms": 0.381, "formation_energy_eV_per_atom": -0.72, "structure_is_by_analogy": true}, {"formula": "Li3As", "space_group": "P6_3/mmc", "share_of_atoms": 0.191, "formation_energy_eV_per_atom": -0.815, "structure_is_from": "the Materials Project"}], "energy_above_that_mixture_meV_per_atom": 59}, "notes_on_the_results": {"notes": ["Through its 4 As, Li shares edges with 4 Li, and corners with 4 Li (Li–As–Li 130°). That count leaves out Cs.", "No moments survive from a start with parallel spins.", "The band gap is indirect, from a point near k = (0.53, 0.17, 0.13) to a point near k = (0.19, 0, 0.21). The least direct gap lies at a point near k = (0.28, 0, 0.19). Here k is in the reciprocal axes of the conventional cell.", "At its size, the gap in r²SCAN+rVV10 is typically 20 to 40% too narrow, by our tests, and can be under half the real one."], "on_the_method": {"known_error": "On compounds with a large volume per atom in our tests, it missed measured formation enthalpies by 0.06 eV per atom and volumes by 1.7% on average. Its competing phases and elements may have used any of our builds. Put on one zero, their energies agreed within 0.13 meV per atom in nine of ten, but about one magnetic run in fifty ended in another state."}}, "run_times": {"relaxation_and_ground_state": ["The learned potential PET-MAD, first guess at the structure, which DFT may not use (6 atoms): 16 s on 4 vCPUs (AMD EPYC).", "r²SCAN+rVV10 single point, 2 runs (6 atoms): 12 s (63 k-points, spin-polarised) and 14 s (240 k-points) on 4 vCPUs (Intel Xeon).", "r²SCAN+rVV10 relaxation (6 atoms, 63 k-points, 6 steps): 11 s on 4 vCPUs (Intel Xeon).", "r²SCAN+rVV10 single point with band energies (6 atoms, 120 k-points, bands at 214 k-points): 5 s on 16 vCPUs (AMD EPYC).", "r²SCAN+rVV10 single point with band energies, 4 runs (6 atoms, 120 k-points): from 10 s (bands at 17 k-points) to 14 s (bands at 79 k-points) on 4 vCPUs (Intel Xeon), summing to 47 s.", "Together these used 8.0 vCPU-minutes."]}}